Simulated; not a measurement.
{"formula": "SrCa3Te4", "space_group": "Cmmm", "property": "point defect", "of": {"defect": "interstitial H"}, "method": {"name": "HSE06 supercell at one k-point, with the atoms held where r²SCAN+rVV10 left them after a search in PBEsol, and corrected for its size", "program": "VASP 6.6.1, with our DFT code for the band gap and the permittivities, and pydefect 0.10.1 for the correction", "known_error": "Hydrogen's levels were 0.09 eV from measured ones on average in eight semiconductors."}, "notes": ["Charges from +1 to −1 were calculated, in a supercell of 48 atoms whose images lie 12.0 Å apart. There, at one mean-value k-point, away from Γ, VASP relaxed twelve defect structures with PBEsol, and then, with r²SCAN+rVV10, the best at each charge that the defect held. A relaxation stops, often at its first step in the second functional, once it is predicted to gain under 4 meV more in the first or 8 meV in the second, and that gain is counted. One that runs out of steps may have up to 50 meV left. The size correction (after Kumagai and Oba) uses a static permittivity of 11.2.", "Only its likeliest places were calculated, so a lower one may have been missed. Only the nearest neighbours are listed, so longer bonds may be left out.", "The remaining notes are on the crystal's structure and ground state.", "The gap in r²SCAN+rVV10 is typically 20 to 30% too narrow, by our tests.", "With spin–orbit coupling a gap in r²SCAN+rVV10 is usually too narrow, so it needn't be nearer the real one than the gap without."], "values": {"host_band_gap_eV": 2.31, "stable_charges": [1, -1], "transition_levels": [{"charges": "+1/-1", "above_valence_band_eV": 1.07, "below_conduction_band_eV": 1.25}]}, "structure": {"cell": {"a": 9.095, "b": 12.858, "c": 4.545}, "sites": [["Sr", "2a", 0, 0, 0], ["Ca", "2b", 0.5, 0, 0], ["Ca", "4f", 0.25, 0.25, 0.5], ["Te", "4h", 0.2586, 0, 0.5], ["Te", "4i", 0, 0.2543, 0]], "relaxed_in": "r²SCAN+rVV10", "starting_structure": "a calculated one from the Alexandria database"}, "ground_state": {"method": "r²SCAN+rVV10", "program": "our DFT code", "energy_above_hull_meV_per_atom": 9, "magnetic_order": "none"}, "notes_on_the_results": {"notes": ["VASP then ran HSE06 on four of the defect's structures and on the perfect cell, with the atoms held. Those are the states that were stable in r²SCAN or might become so, and the hybrid hasn't tested any other charge. The valence-band top is the perfect cell's highest level, moved by r²SCAN's step from its k-point to the true top, and the gap of 2.3 eV is HSE06's by our DFT code. These values leave out spin–orbit coupling, which narrows the ground state's gap by 0.27 eV.", "As the Fermi level rises through the gap, the defect's charge goes from +1 to −1. (+1/−1) lies 1.07 eV above the valence-band top and 1.25 eV below the conduction-band bottom. It takes more than one electron at once (negative U), and there the charge 0 lies 0.41 eV higher.", "Counting from the valence-band top, the study from r²SCAN+rVV10's energies, in the same gap, has (+1/−1) at 1.01 eV.", "At a charge of +1, it has 1 Te at 1.79 Å. At a charge of −1, it has 2 Ca at 2.37 Å and 2 Sr at 2.55 Å."]}, "run_times": {"this_property": ["Our DFT code, r²SCAN single point, 2 runs (8 atoms): 9 s (32 k-points) and 18 s (128 k-points) on 4 vCPUs (AMD EPYC).", "Our DFT code, r²SCAN single point with band energies, 2 runs (8 atoms, 32 k-points): 10 s (bands at 15 k-points) and 16 s (bands at 63 k-points) on 4 vCPUs (AMD EPYC).", "Our DFT code, HSE06 single point with band energies (8 atoms, 45 k-points, bands at 1 k-point): 47 s on 16 vCPUs (Intel Xeon).", "Our DFT code, r²SCAN single point with band energies (8 atoms, 105 k-points, bands at 4 k-points): 10 s on 4 vCPUs (Intel Xeon).", "Our DFT code, r²SCAN DFPT Γ-point phonons, permittivity and Born charges with their ground state (8 atoms, 54 k-points, further k-points of its own for the field's response): 1.9 min on 16 vCPUs (Intel Xeon).", "pydefect, finite-size charge corrections, 21 runs: 1 to 2 s each on 4 vCPUs, summing to 39 s.", "Its runs, timed or not, include those on the perfect crystal, and the semilocal search for the defect's structures."]}}